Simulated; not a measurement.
{"formula": "C8H7IO", "space_group": "Cc", "property": "band gap", "method": {"name": "HSE06, without phonons or spin–orbit coupling, but for the values that name the coupling", "program": "dft", "known_error": ""}, "notes": ["HSE06's band edges were sought on its k-mesh, at points where the ground state's bands lie at or near their edges, and where its own levels pointed to a narrower gap. So a place that symmetry doesn't fix is usually taken from those bands, and is only rough.", "The change that spin–orbit coupling makes to the gap is from HSE06 made self-consistent with it.", "Coordinates of k are in the reciprocal axes of the conventional cell."], "values": {"band_gap_eV": 3.78, "gap_type": "indirect, but nearly direct", "valence_top_at": "Γ", "conduction_bottom_at": "near k = (0, 0.43, 0)", "least_direct_gap_eV": 3.8, "least_direct_gap_at": "Γ", "band_gap_with_spin_orbit_eV": 3.64, "least_direct_gap_with_spin_orbit_eV": 3.66}, "structure": {"cell": {"a": 19.18, "b": 6.822, "c": 5.807, "beta": 94.27}, "sites": [["C", "4a", 0, 0.1831, 0], ["C", "4a", 0.0322, 0.3086, 0.3836], ["C", "4a", 0.0508, 0.2417, 0.1697], ["C", "4a", 0.2813, 0.2708, 0.6147], ["C", "4a", 0.3355, 0.2331, 0.8088], ["C", "4a", 0.4102, 0.24, 0.7569], ["C", "4a", 0.43, 0.3057, 0.5432], ["C", "4a", 0.462, 0.1835, 0.9259], ["H", "4a", 0.0148, 0.1299, 0.835], ["H", "4a", 0.0721, 0.3537, 0.515], ["H", "4a", 0.2299, 0.2298, 0.6655], ["H", "4a", 0.2926, 0.1917, 0.4588], ["H", "4a", 0.2807, 0.4276, 0.5728], ["H", "4a", 0.3909, 0.3476, 0.4076], ["H", "4a", 0.4464, 0.1319, 0.0907], ["O", "4a", 0.3193, 0.202, 0.0062], ["I", "4a", 0.156, 0.2317, 0.097]], "relaxed_in": "r²SCAN+rVV10", "starting_structure": "a measured one from the Crystallography Open Database"}, "ground_state": {"method": "r²SCAN+rVV10", "program": "dft", "energy_above_hull_meV_per_atom": 192, "band_gap_eV": 3.02, "band_gap_with_spin_orbit_eV": 2.88, "magnetic_order": "none"}, "notes_on_the_results": {"notes": ["The remaining notes are on the crystal's structure and ground state.", "Its volume ends 6% smaller than in the measured structure from which it began. The calculation leaves out thermal and zero-point expansion."]}, "run_times": {"this_property": ["HSE06 single point with band energies, 2 runs (34 atoms, 15 k-points): 24 s (bands at 3 k-points) and 31 s (bands at 7 k-points) on 16 vCPUs (Intel Xeon).", "HSE06+SOC single point with band energies (34 atoms, 15 k-points, bands at 3 k-points): 3.1 min on 32 vCPUs (Intel Xeon).", "Together these used 1.9 vCPU-hours."]}}